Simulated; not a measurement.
{"formula": "Bi6Ti3RuO18", "space_group": "P1", "property": "surface energy and work function", "of": {"face": "(0 1 0)", "terminations": ["3 O (out of 4 O), with 2 O at 0.46 Å and 3 Bi at 1.16 Å beneath it as cut", "O (out of 4 O), with 2 O at 0.98 Å beneath it as cut"]}, "method": {"name": "r²SCAN on a slab", "program": "dft", "known_error": "In our r²SCAN tests on four faces of Fe and Ni, work functions were 0.25 to 1.0 eV too low, and Fe's mean surface energy matched measurement; other magnets' are untested."}, "notes": ["The slab was started in the crystal's magnetic order, and no other was tried at the face.", "The surface stress is rough: in our test on one face of a metal, it went from 0.8 to 1.9 N/m with the mesh and the thickness.", "The moments are sizes, for each element's outermost atoms, however deep those lie. Each is within a sphere whose radius is about 0.4 of its atom's shortest bond, so a change in that bond at the face changes the value by that alone.", "The cut shares one plane's atoms unevenly between the two sides, and a face that ends in a whole plane can have very different values.", "The slab's two sides differ, so its energy and stress are their means, and any pair of numbers is in the order of the terminations.", "The slab is bare and stoichiometric. A learned potential (PET-OMat) chose its cut and starting positions, from which r²SCAN relaxed it, with its middle held. A reconstruction may have been missed, and no other thickness was tried.", "The values leave out spin–orbit coupling.", "The remaining notes are on the crystal's structure and ground state.", "Without a U, r²SCAN can turn an insulating oxide or halide with moments into a metal.", "The magnetic orders were compared without spin–orbit coupling, which is strong on Ru, and can change which is lowest.", "r²SCAN can give a metal moments that are too large, or that the real one lacks, and can choose the wrong order."], "caution": "Some of these results are doubtful; see the notes after them.", "values": {"mean_surface_energy_J_per_m2": 0.97, "work_function_eV": null, "mean_tensile_surface_stress_averaged_over_directions_N_per_m": -0.2, "outer_atoms_move_out_from_slab_middle_A": [{"O": -0.05}, {"O": -0.05}], "moment_within_spheres_of_topmost_atoms_μB": [{"Ru": 0.4}, {"Ru": 1.33}], "their_moment_within_spheres_in_the_crystal_μB": [{"Ru": 1.01}, {"Ru": 1.01}]}, "structure": {"cell": {"a": 5.343, "b": 5.392, "c": 12.88, "alpha": 89.89, "beta": 101.98, "gamma": 90.22}, "sites": [["Bi", "1a", 0, 0, 0], ["Bi", "1a", 0.0694, 0.4859, 0.2073], ["Bi", "1a", 0.2818, 0.4958, 0.6076], ["Bi", "1a", 0.4685, 0.5082, 0.0013], ["Bi", "1a", 0.6073, 0.9983, 0.2054], ["Bi", "1a", 0.7747, 0.0061, 0.6096], ["Ti", "1a", 0.1963, 0.0403, 0.4223], ["Ti", "1a", 0.3633, 0.0483, 0.7762], ["Ti", "1a", 0.868, 0.5512, 0.7774], ["Ru", "1a", 0.6903, 0.5562, 0.4262], ["O", "1a", 0.0459, 0.0834, 0.2821], ["O", "1a", 0.0603, 0.2828, 0.7279], ["O", "1a", 0.1221, 0.7813, 0.7272], ["O", "1a", 0.2744, 0.2668, 0.1001], ["O", "1a", 0.2884, 0.7663, 0.0989], ["O", "1a", 0.3452, 0.0927, 0.5829], ["O", "1a", 0.3855, 0.044, 0.9131], ["O", "1a", 0.3937, 0.3728, 0.4111], ["O", "1a", 0.4822, 0.8611, 0.4094], ["O", "1a", 0.5563, 0.3621, 0.7569], ["O", "1a", 0.6572, 0.8622, 0.7578], ["O", "1a", 0.6908, 0.5903, 0.583], ["O", "1a", 0.69, 0.5585, 0.2824], ["O", "1a", 0.7729, 0.2703, 0.0999], ["O", "1a", 0.7873, 0.7678, 0.1009], ["O", "1a", 0.9176, 0.2953, 0.463], ["O", "1a", 0.9903, 0.7827, 0.4567], ["O", "1a", 0.9795, 0.5517, 0.9142]], "relaxed_in": "r²SCAN", "starting_structure": "a guess, made by putting other elements into another crystal's structure, and relaxing or resizing it with learned potentials", "slab": {"atoms": 56, "thickness_A": 10.8, "surface_cell": {"a": 5.34, "b": 12.88, "gamma": 102.0}}}, "ground_state": {"method": "r²SCAN", "program": "dft", "energy_above_hull_meV_per_atom": 6, "magnetic_order": "ferromagnetic", "kind_of_order_is_decided_in_this_method": false}, "notes_on_the_results": {"notes": ["The crystal has next to no gap, but the slab has one of 0.26 eV, and its Fermi level is taken at the middle of that. So its levels are unreliable, and aren't given as values.", "Relaxing moves O atoms by up to 1.2 Å, so the values are of a face that has rearranged, and may no longer end as it was cut.", "The cut breaks 11.9 Bi–O (2.20 to 2.68 Å) and 5.9 Ti–O (2.02 to 2.17 Å) bonds per nm², besides 1.5 Bi–O (2.75 Å) contacts, for the two new faces together.", "The remaining notes are on the crystal's structure and ground state.", "The magnetic order is undecided, since the lowest states are too close to rank with confidence.", "The ground state's Fermi level lies about 1.4 eV below a gap of about 1.0 eV, with 4 holes between them for every 28 atoms."]}, "run_times": {"this_property": ["The learned potential PET-OMat, first guess at the structure, which DFT may not use (28 atoms): 10 s on 4 vCPUs (Intel Xeon).", "The learned potential PET-OMat, screening and relaxations of candidate slabs, 4 runs: from 84 s (at most 96 atoms, 1 face) to 8.3 min (at most 96 atoms, 13 faces) on 16 vCPUs, summing to 17 min.", "r²SCAN relaxation in a fixed cell, 6 runs (56 atoms, spin-polarised, cell with vacuum): from 3.0 min (21 k-points, 9 steps) to 16 min (21 k-points, 15 steps) on 16 vCPUs, summing to 52 min.", "r²SCAN single point, 6 runs (spin-polarised): from 4.1 min (56 atoms, 66 k-points, cell with vacuum) to 11 min (56 atoms, 55 k-points, cell with vacuum) on 16 vCPUs, summing to 45 min.", "r²SCAN single point (56 atoms, 396 k-points, spin-polarised): 10 min on 32 vCPUs (Intel Xeon).", "r²SCAN single point with band energies, 3 runs (56 atoms, bands at 22 k-points, spin-polarised, cell with vacuum): from 7.2 min (66 k-points) to 9.2 min (55 k-points) on 16 vCPUs (Intel Xeon), summing to 25 min.", "Together these used 43 vCPU-hours.", "These runs were for 4 cuts of its faces together."]}}